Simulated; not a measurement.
{"formula": "SrPt4Ge12", "space_group": "Im-3", "property": "Bader charges", "method": {"name": "r²SCAN, with Bader's analysis of the density", "program": "our DFT code", "known_error": "In our tests on over 100 crystals, our DFT code's and VASP's mean charges of an element differed by 0.01 e in the median, and by about 0.3 e at most, in perchlorates, where our DFT code's match a calculation with all the electrons."}, "notes": ["A Bader charge is not an oxidation state: in a salt it's usually smaller, and in an alloy it also counts how the atoms share the space.", "Our own script averages the atoms' charges, and gives any maximum of the density on a bond between two like atoms of a non-metal or metalloid to those atoms.", "Electrons between the atoms, as in an electride, count as an atom's unless the density has a maximum there.", "The values leave out spin–orbit coupling."], "structure": {"cell": {"a": 8.682}, "sites": [["Sr", "2a", 0, 0, 0], ["Pt", "8c", 0.25, 0.25, 0.25], ["Ge", "24g", 0, 0.1504, 0.3551]], "relaxed_in": "r²SCAN", "starting_structure": "a calculated one from the Materials Cloud three-dimensional crystals database, as copied in the data set Massive Atomic Diversity"}, "values": {"mean_charges_e": {"Sr": 1.43, "Pt": -0.98, "Ge": 0.21}, "mean_basin_volumes_Å3": {"Sr": 18.6, "Pt": 22.5, "Ge": 18.2}}, "ground_state": {"method": "r²SCAN", "program": "our DFT code", "energy_above_hull_meV_per_atom": 21, "magnetic_order": "none"}, "run_times": {"this_property": ["Our DFT code, r²SCAN single point with Bader charges (17 atoms, 256 k-points): 37 s on 4 vCPUs (AMD EPYC)."]}}